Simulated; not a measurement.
{"formula": "Al2GeS", "space_group": "I-42d", "property": "second-order optical susceptibility", "method": {"name": "r²SCAN perturbation theory to third order, for the electrons at low frequency with the ions held", "program": "The DFT code, with our own scripts for the figures over directions", "known_error": "In our tests on CdTe, ZnGeP₂, GaAs and ZnO, whose gaps in r²SCAN are under 1.5 eV, the largest entries were 1.2, 1.2, 1.35 and 3.2 times those measured with infrared light (ZnO's by Zu et al., arXiv:2304.14532), and a smaller entry was far rougher."}, "notes": ["The response has local fields but no excitons, and keeps r²SCAN's own gap, which is about 1.6 eV on its k-mesh, though a mesh can miss the band edges.", "d is half of χ⁽²⁾, in Voigt's notation with x, y and z along a, b and c. Symmetry, and Kleinman's at low frequency, gives the entries that aren't listed, and all change sign in the inverted crystal.", "A powder's d is Kurtz and Perry's root mean square over orientations, which ignores phase matching. The largest d is a size, without its sign.", "A direction in square brackets is a lattice vector's.", "The remaining notes are on the crystal's structure and ground state.", "The gap in r²SCAN is typically 20 to 30% too narrow, by our tests."], "values": {"powder_d_pm_per_V": 28.8, "largest_d_with_pump_and_harmonic_polarised_alike_pm_per_V": 39.4, "light_polarised_for_that_d": "along [221]", "d_pm_per_V": {"d14": -34.1}, "refractive_indices_for_light_polarised": {"across c": 2.953, "along c": 3.045}, "miller_ratio_pm_per_V": 0.058}, "structure": {"cell": {"a": 5.563, "c": 11.317}, "sites": [["Al", "8d", 0.2485, 0.25, 0.125], ["Ge", "4a", 0, 0, 0], ["S", "4b", 0, 0, 0.5]], "relaxed_in": "r²SCAN", "starting_structure": "a calculated one from the Alexandria database"}, "ground_state": {"method": "r²SCAN", "program": "dft", "energy_above_hull_meV_per_atom": 41, "magnetic_order": "none"}, "notes_on_the_results": {"notes": ["Miller's ratio is the powder's d over the cube of the mean linear susceptibility. The run bounds its own numerical error at 0.01 pm/V in an entry of d."]}, "run_times": {"this_property": ["r²SCAN DFPT Raman tensors and χ⁽²⁾ with their ground state (8 atoms, 4×4×4 k-mesh, 8×8×8 k-mesh for the density and further k-points of its own for the field's response): 88 s on 16 vCPUs (AMD EPYC)."]}}